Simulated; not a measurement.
{"formula": "KZnPuBr6", "space_group": "P-31c", "property": "Bader charges", "method": {"name": "r²SCAN+U (U = 1 eV on Pu), with Bader's analysis of the density", "program": "our DFT code", "known_error": "In our tests on over 100 crystals, our DFT code's and VASP's mean charges of an element differed by 0.01 e in the median, and by about 0.3 e at most, in perchlorates, where our DFT code's match a calculation with all the electrons."}, "notes": ["A Bader charge is not an oxidation state: in a salt it's usually smaller, and in an alloy it also counts how the atoms share the space.", "Our own script averages the atoms' charges, and gives any maximum of the density on a bond between two like atoms of a non-metal or metalloid to those atoms.", "The values leave out spin–orbit coupling.", "The remaining notes are on the crystal's structure and ground state.", "With spin–orbit coupling a gap in r²SCAN+U is usually too narrow, so it needn't be nearer the real one than the gap without.", "r²SCAN+U can choose the wrong magnetic order, or give one to a crystal that really has none."], "caution": "The crystal's structure or ground state is in some doubt; see the notes after the results.", "values": {"mean_charges_e": {"K": 0.87, "Zn": 1.11, "Pu": 1.96, "Br": -0.66}, "mean_basin_volumes_Å3": {"K": 23.1, "Zn": 11.7, "Pu": 21.7, "Br": 41.4}}, "structure": {"cell": {"a": 7.177, "c": 14.145}, "sites": [["K", "2b", 0, 0, 0], ["Zn", "2c", "1/3", "2/3", 0.25], ["Pu", "2d", "2/3", "1/3", 0.25], ["Br", "12i", 0.0267, 0.379, 0.1403]], "relaxed_in": "r²SCAN+U (U = 1 eV on Pu)", "starting_structure": "a calculated one from the Alexandria database"}, "ground_state": {"method": "r²SCAN+U", "program": "our DFT code", "energy_above_hull_meV_per_atom": 57, "magnetic_order": "ferromagnetic", "kind_of_order_is_decided_in_this_method": false}, "notes_on_the_results": {"notes": ["The basins leave out 3% of the cell, where the density is under 0.001 electrons per bohr³.", "The remaining notes are on the crystal's structure and ground state.", "The ground state's moments on plutonium are the spins alone, without the orbital moments that spin–orbit coupling brings. The real moments on plutonium, and their order, may be quite different, or they may vanish.", "The magnetic order is undecided, since the lowest states are too close to rank with confidence. The spins lie 7.2 Å or more apart and hardly couple, so they would be paramagnetic at all but the lowest temperatures.", "An order of the f orbitals shifts atoms by up to 0.02 Å, which is averaged out in the structure that is given."]}, "run_times": {"this_property": ["Our DFT code, r²SCAN+U single point with Bader charges (18 atoms, 75 k-points, spin-polarised): 1.9 min on 16 vCPUs (Intel Xeon)."]}}